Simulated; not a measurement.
{"formula": "GdAg3Cl6", "space_group": "C2", "property": "refractive index and optical absorption", "method": {"name": "r²SCAN+rVV10 by independent particles, moved to HSE06's gap, without excitons, local fields, phonons or spin–orbit coupling", "program": "dft", "known_error": "We have no test on magnets, and in our tests on 54 other crystals with direct gaps over 1.2 eV, it missed the refractive index measured below the gap by 3% on average."}, "notes": ["In a magnet one shift for all transitions is crude, and those within an ion's own shell, which colour many such crystals, are missing. r²SCAN+rVV10 misplaces the f levels of Gd, so the transitions from or to them are unreliable.", "The onsets share the error of HSE06's gap. In our tests on 80 compounds of Cu or Ag, HSE06 missed the measured gap by 0.35 eV on average, and was usually too narrow.", "Coordinates of k are in the reciprocal axes of the conventional cell.", "The remaining notes are on the crystal's structure and ground state.", "The gap of a halide in r²SCAN+rVV10 is typically 25 to 35% too narrow, by our tests.", "r²SCAN+rVV10 can choose the wrong magnetic order, or give one to a crystal that really has none."], "caution": "The crystal's structure or ground state is in some doubt; see the notes after the results.", "values": {"refractive_index_at_long_wavelengths": 1.89, "electronic_permittivity": 3.59, "refractive_index_at_589_nm": 1.93, "refractive_index_at_589_nm_by_polarisation": {"at 32° from c": 1.92, "along b": 1.94, "at 12° from a": 1.94}, "birefringence_at_long_wavelengths": 0.023, "birefringence_at_589_nm": 0.026, "abbe_number": 33, "onset_of_direct_absorption_at_1_per_μm_eV": 3.97, "onset_above_band_gap_eV": 0.17, "onset_of_direct_absorption_at_10_per_μm_eV": 5.51, "direct_absorption_at_589_nm_per_μm": 0, "efficiency_of_an_ideal_solar_cell_0.5_μm_thick_by_direct_absorption_percent": 0.0}, "structure": {"cell": {"a": 6.753, "b": 11.695, "c": 6.624, "beta": 110.03}, "sites": [["Ag", "2a", 0, 0, 0], ["Ag", "2a", 0, 0.3356, 0], ["Ag", "2b", 0, 0.8364, 0.5], ["Gd", "2a", 0, 0.6649, 0], ["Cl", "4c", 0.243, 0.8288, 0.2497], ["Cl", "4c", 0.2464, 0.5039, 0.2496], ["Cl", "4c", 0.2545, 0.1678, 0.2443]], "relaxed_in": "r²SCAN+rVV10", "starting_structure": "a calculated one, made by putting other elements into a structure from the Materials Project or the Crystallography Open Database and relaxing it with the learned potential PET-OMat"}, "ground_state": {"method": "r²SCAN+rVV10", "program": "dft", "energy_above_hull_meV_per_atom": 42, "magnetic_order": "ferromagnetic", "kind_of_order_is_decided_in_this_method": false}, "notes_on_the_results": {"notes": ["Every transition is moved up by 1.34 eV, which makes the least direct gap 3.89 eV, as in HSE06. The band gap in HSE06 is 3.80 eV, and without phonons nothing is absorbed between the two.", "The transition across r²SCAN+rVV10's least direct gap, at a point near k = (0.33, 0, 0.33), is forbidden or nearly so: its Kane energy 2|p|²/m is under 0.01 eV. No transition at that point up to 3.0 eV higher has a mean Kane energy of 1 eV.", "The polarisations' onsets lie close together: their spread, from where one reaches 1 per μm to where all do, is 0.03 eV.", "Up to 11 eV, the mean ε₂, smoothed by 0.1 eV, has peaks of 0.34 at 4.3 eV and 4.4 at 8.7 eV.", "The remaining notes are on the crystal's structure and ground state.", "The magnetic order is undecided, since the lowest states are too close to rank with confidence."]}, "run_times": {"this_property": ["HSE06 single point with band energies (10 atoms, 30 k-points, bands at 8 k-points, spin-polarised): 56 s on 16 vCPUs (Intel Xeon).", "r²SCAN+rVV10 single point with independent-particle optics (10 atoms, 192 k-points, 120 bands, k·p interpolation between the k-points, spin-polarised): 87 s on 16 vCPUs (Intel Xeon).", "r²SCAN+rVV10 single point with independent-particle optics (10 atoms, 192 k-points, 1 k-point for the optics, 33 empty bands, spin-polarised): 2.1 min on 16 vCPUs (Intel Xeon).", "Together these used 73 vCPU-minutes."]}}